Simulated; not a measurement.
{"formula": "Ga3AlO6", "space_group": "P-1", "property": "Seebeck coefficient against doping and temperature", "of": {"carriers": "electrons"}, "method": {"name": "Boltzmann equation at a constant relaxation time, on HSE06's bands with spin–orbit coupling, as our own script fitted them to its levels and r²SCAN's", "program": "The DFT code and BoltzTraP2 26.3.1"}, "notes": ["BoltzTraP2 interpolated the bands from 378 k-points that symmetry leaves distinct, and misses further points near the edges by about 2 meV.", "Each mass is that of one parabolic band with as many electrons and the same conductivity or Seebeck coefficient.", "The values without an axis are for grains of all orientations side by side. In so low a symmetry the axes are the conductivity's principal ones, which are found anew at each doping and temperature.", "While one sign of carrier conducts, the coefficient depends on how the relaxation time changes with energy, and not on its length. The second set of values has scattering in proportion to the density of states, which in doped crystals missed measurements by more, nearly always falling short, and sometimes had the wrong sign.", "The highest power factor is sought among the dopings of 10¹⁷ to 10²¹ per cm³ that give the coefficient the carriers' own sign, and leave the Fermi level within 0.5 eV of the gap.", "Doping only moves the Fermi level in the static crystal's bands, which is crude at 10²¹ per cm³. Phonon drag and polarons are left out, and whether the crystal can be so doped or so heated isn't calculated.", "The remaining notes are on the crystal's structure and ground state.", "The gap in r²SCAN is typically 20 to 30% too narrow, by our tests."], "caution": "Some of these results are doubtful; see the notes after them.", "values": {"net_doping_per_cm3": [1e+18, 1e+19, 1e+20, 1e+21], "seebeck_coefficient_microvolt_per_K": {"300 K": [-343, -159, -44, null], "600 K": [-433, -240, -85, null], "900 K": [-486, -291, -120, null]}, "seebeck_coefficient_with_scattering_by_density_of_states_microvolt_per_K": {"300 K": [-295, -121, -26, null], "600 K": [-384, -194, -54, null], "900 K": [-436, -242, -80, null]}, "seebeck_coefficient_by_axis_microvolt_per_K": {"best conducting": {"300 K": [-343, -159, -44, null], "600 K": [-432, -240, -85, null], "900 K": [-486, -291, -120, null]}, "second": {"300 K": [-343, -159, -44, null], "600 K": [-433, -240, -85, null], "900 K": [-486, -291, -120, null]}, "third": {"300 K": [-343, -159, -44, null], "600 K": [-432, -240, -85, null], "900 K": [-486, -291, -120, null]}}, "conductivity_over_relaxation_time_1e18_per_ohm_m_s": {"300 K": [0.09, 0.89, 8.2, null], "600 K": [0.087, 0.86, 8.1, null], "900 K": [0.084, 0.84, 8.0, null]}, "conductivity_over_relaxation_time_by_axis_1e18_per_ohm_m_s": {"best conducting": {"300 K": [0.093, 0.92, 8.5, null], "600 K": [0.09, 0.9, 8.4, null], "900 K": [0.088, 0.87, 8.3, null]}, "second": {"300 K": [0.089, 0.88, 8.1, null], "600 K": [0.086, 0.85, 8.1, null], "900 K": [0.084, 0.83, 7.9, null]}, "third": {"300 K": [0.087, 0.86, 8.0, null], "600 K": [0.085, 0.84, 7.9, null], "900 K": [0.082, 0.82, 7.7, null]}}, "fermi_level_above_the_conduction_band_bottom_eV": {"300 K": [-0.04, 0.04, 0.24, null], "600 K": [-0.13, 0.0, 0.23, null], "900 K": [-0.24, -0.06, 0.21, null]}, "conductivity_mass_in_electron_masses": {"300 K": [0.31, 0.32, 0.34, null], "600 K": [0.32, 0.33, 0.35, null], "900 K": [0.33, 0.34, 0.35, null]}, "seebeck_mass_in_electron_masses": {"300 K": [0.31, 0.31, 0.32, null], "600 K": [0.31, 0.31, 0.32, null], "900 K": [0.32, 0.32, 0.32, null]}, "highest_power_factor_over_relaxation_time_1e10_W_per_m_K2_s": {"300 K": 2.3, "600 K": 6.4, "900 K": 12}, "doping_at_that_power_factor_per_cm3": {"300 K": 2e+19, "600 K": 4e+19, "900 K": 8e+19}, "seebeck_coefficient_at_that_power_factor_microvolt_per_K": {"300 K": -131, "600 K": -130, "900 K": -134}, "gap_of_these_bands_eV": 4.63}, "structure": {"cell": {"a": 6.001, "b": 6.244, "c": 6.498, "alpha": 71.31, "beta": 62.51, "gamma": 76.06}, "sites": [["Ga", "2i", 0.0764, 0.3186, 0.1892], ["Ga", "2i", 0.1054, 0.1787, 0.7049], ["Ga", "2i", 0.401, 0.8149, 0.2957], ["Al", "2i", 0.4206, 0.6808, 0.8207], ["O", "2i", 0.0618, 0.6551, 0.0613], ["O", "2i", 0.1294, 0.9929, 0.248], ["O", "2i", 0.2335, 0.3286, 0.3884], ["O", "2i", 0.2851, 0.6709, 0.6145], ["O", "2i", 0.3706, 0.998, 0.7633], ["O", "2i", 0.4497, 0.352, 0.9365]], "relaxed_in": "r²SCAN", "starting_structure": "an ordered model of a disordered alloy, made by putting other elements into a structure from the Materials Project or the Crystallography Open Database and relaxing it with the learned potential PET-OMat"}, "ground_state": {"method": "r²SCAN", "program": "dft", "energy_above_hull_meV_per_atom": 3, "magnetic_order": "none"}, "notes_on_the_results": {"notes": ["The bands are r²SCAN's, corrected by a fit to HSE06's own levels at 44 k-points. Near the edges the fit misses a point that is left out of it by about 5 meV, on average.", "The bands have a gap of 4.63 eV, against a gap of 3.48 eV in r²SCAN with spin–orbit coupling.", "Within 0.3 eV of their bottom, the conduction bands have minima at Γ (one valley).", "A null Seebeck coefficient at one doping is where the Fermi level would lie over 0.5 eV beyond the gap, which wasn't calculated."], "on_the_method": {"known_error": "In our only tests with gaps over 1 eV in r²SCAN, on three oxides and TiCoSb, whose gaps reach 2.2 eV, it fell short of all 14 measured coefficients, typically by a third."}}, "run_times": {"this_property": ["r²SCAN+SOC single point with band energies, 8 runs (20 atoms, 48 k-points): from 16 s (bands at 14 k-points) to 32 s (bands at 76 k-points) on 16 vCPUs (AMD EPYC), summing to 3.4 min.", "Gaussian-process model of a hybrid's correction to the bands, 3 runs: 2 to 3 s each on 4 vCPUs (AMD EPYC), summing to 8 s.", "HSE06+SOC single point with band energies, 3 runs (20 atoms, 3×3×3 k-mesh, light settings): from 2.0 min (bands at 9 k-points) to 2.6 min (bands at 12 k-points) on 16 vCPUs (AMD EPYC), summing to 6.6 min.", "BoltzTraP2, band interpolation and Boltzmann transport (20 atoms, 10 bands, 378 irreducible k-points): 10 s on 4 vCPUs (AMD EPYC).", "BoltzTraP2, band interpolation and search for valleys (20 atoms, 10 bands, 378 irreducible k-points): 5 s on 4 vCPUs (AMD EPYC).", "Together these used 2.7 vCPU-hours."]}}